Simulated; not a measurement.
{"material": "amorphous SiO₂/largely crystalline HfO₂ with an oxide layer of 50% B and 50% Mg", "family": "dipole layers between amorphous silica and largely crystalline hafnia", "design": {"dopant": "Mg", "codopant": "B", "share": 50}, "added_cations_1e14_per_cm2": {"B": 3.63, "Mg": 3.63}, "method": "Learned potentials made this structure. NEP89 quenched the two films, and PET-MAD relaxed them, and then, with every mass set to 25 u, melted the middle of the stack at 5000 K, held it at 3200 K for 4.5 ps, cooled it to 1400 K in 9 ps and then to 100 K, and relaxed it. r²SCAN at 500 eV (PAW, Γ point, dipole correction) then relaxed it for up to 12 steps, towards 0.12 eV/Å. Atoms tagged 0 stayed where the potentials put them, and those tagged 2 moved as one body. The undoped stacks' and crystalline oxides' values were calculated beforehand in the DFT code, with the same PAW files. A threshold shift is the vacuum step of a blank, which is the same stack with a layer of HfO₂, less this stack's.", "check_against_measurements": "This method missed its check: for six elements, differences between mean shifts were 0.32 V off, where 0.25 was allowed and predicting no change gives 0.44. That supports a large change's direction, and not its size. The other quantities are unchecked.", "limits": "There is no silicon channel, gate metal or fixed charge, and the layer was put at the interface by hand. The potentials have no explicit long-range electrostatics. PET-MAD's energies favour large dipoles more than r²SCAN's do, so it probably exaggerates differences between layers. The slab's free faces can set its gap. The melt's height is fixed by an assumed volume for each oxide, which the added thickness mostly repeats.", "note": "This is one small glass. Its step scatters from glass to glass by 0.6 to 1.2 V, depending on the layer, so only the mean of many is a prediction. A state's shares are as the DFT code divides it among the atoms, and another division would give other shares.", "zero_of_the_shifts": "The blank only adds HfO₂ to HfO₂, which should shift nothing, yet its vacuum step lies 0.26 ± 0.05 V from that of the stack with no layer, for an unknown cause. So the zero of these shifts is unsure by about that much, and those from the blank were mostly more negative than the measured ones. This layer's mean shift is negative from the blank and positive from the stack with no layer, so the calculation doesn't show which way it moves a threshold.", "threshold_shift_of_all_cells_V": {"mean": -0.23, "standard_error": 0.079, "cells": 127, "mean_from_the_stack_with_no_layer": 0.039}, "r2SCAN": {"vacuum_step_hafnia_less_silica_eV": -1.765, "slab_gap_eV": 3.718, "highest_filled_state_shares": {"O": 0.94, "Si": 0.01, "Hf": 0.0, "B": 0.03, "Mg": 0.03}, "lowest_empty_state_shares": {"O": 0.38, "Si": 0.0, "Hf": 0.61, "B": 0.01, "Mg": 0.0}, "threshold_shift_V": 0.662, "largest_force_left_eV_per_angstrom": 0.112, "dopants": {"B": {"effective_coordination_number": 3.14, "oxygen_bond_angstrom": 1.397, "share_of_its_oxygens_on_Si": 0.17, "share_of_its_oxygens_on_Hf": 0.75}, "Mg": {"effective_coordination_number": 3.48, "oxygen_bond_angstrom": 1.972, "share_of_its_oxygens_on_Si": 0.43, "share_of_its_oxygens_on_Hf": 0.64}}, "Si_O_Si_bridges": 42, "oxygens_on_one_Si": 12, "O_O_bonds": 0}, "structure_from_the_learned_potentials": {"cell_angstrom": [10.5, 10.5, 28.0], "elements": "O Si O Si O O Si Si O Si O Si O O O O Si O O O O Si Si O O O Si O O O O O Si O O O O Si O O O O Si O O Si Si Si O O O Si O O Si O O O O O O Si Si O O O O O Si Si Si Si O O O O O Hf O Hf O Hf O O O O Hf O O O Hf O O O Hf Hf O O O O O Hf O O O Hf O O O O O Hf Hf Hf Hf Hf Hf O O Hf O O O O Hf Hf O Hf O O Hf O Hf O O O O Hf Hf Hf O O O O O O O B Mg O O Mg O B Mg O B O B Mg O O", "tags": "110001111000001110101000011001101010100010010100000011001001111111111100121211121111221212211211111221221222122112122122212212122222111122121211111111111111111111", "positions_angstrom": [[0.368, 0.442, 16.968], [6.952, 2.724, 10.931], [5.775, 4.204, 5.358], [0.482, 7.724, 6.002], [7.397, 4.171, 7.368], [2.96, 3.619, 9.733], [5.418, 0.323, 10.418], [4.208, 1.276, 12.807], [6.78, 3.935, 11.98], [7.151, 4.893, 5.921], [1.87, 5.605, 8.237], [2.647, 4.184, 8.247], [4.549, 8.046, 6.259], [10.038, 4.964, 7.233], [7.331, 2.984, 9.41], [5.896, 6.081, 10.926], [5.846, 7.095, 9.7], [0.224, 9.252, 5.457], [7.358, 7.762, 9.652], [6.677, 8.81, 7.372], [5.579, 1.924, 10.728], [1.114, 0.074, 5.91], [10.056, 5.0, 5.602], [2.691, 8.866, 8.163], [0.391, 0.531, 7.278], [1.573, 4.546, 11.687], [2.922, 3.715, 11.352], [0.072, 7.45, 7.577], [1.223, 1.496, 5.129], [10.369, 5.769, 9.828], [10.463, 0.955, 12.011], [8.544, 4.627, 5.097], [3.376, 9.147, 9.607], [0.797, 4.043, 5.121], [3.106, 2.209, 12.008], [3.434, 2.932, 5.413], [6.783, 10.256, 9.688], [5.918, 7.465, 6.89], [4.088, 4.281, 7.512], [10.306, 6.548, 5.119], [5.905, 5.66, 13.67], [8.363, 1.619, 7.463], [0.286, 5.98, 8.258], [9.533, 4.897, 12.324], [2.669, 10.062, 5.963], [9.619, 6.716, 15.358], [9.507, 0.617, 8.085], [7.537, 9.067, 8.718], [5.611, 6.534, 8.183], [2.092, 7.518, 5.95], [8.942, 9.605, 8.19], [4.738, 3.371, 6.316], [8.212, 1.9, 11.529], [9.878, 0.9, 9.607], [7.131, 2.637, 7.853], [1.788, 3.089, 7.375], [10.128, 8.397, 12.43], [5.706, 2.26, 7.086], [6.842, 6.506, 5.954], [3.442, 0.532, 14.04], [4.909, 0.007, 11.976], [9.697, 1.84, 10.865], [5.641, 5.105, 12.177], [4.169, 0.081, 9.44], [4.144, 4.555, 12.001], [2.304, 9.146, 10.739], [4.637, 8.137, 9.956], [8.751, 9.965, 13.585], [9.806, 0.699, 13.53], [0.028, 4.727, 11.12], [1.808, 2.898, 5.737], [3.081, 8.616, 6.597], [6.671, 6.079, 16.935], [1.962, 9.008, 22.899], [1.957, 2.756, 18.462], [5.462, 9.006, 22.894], [6.435, 8.887, 17.502], [0.09, 6.505, 18.74], [2.562, 9.541, 15.874], [3.713, 2.609, 22.461], [3.771, 1.394, 16.668], [3.657, 1.293, 18.699], [0.262, 4.994, 17.378], [6.932, 3.659, 18.302], [3.715, 4.078, 21.07], [7.214, 4.077, 21.079], [5.438, 2.248, 15.591], [1.971, 6.565, 22.843], [1.012, 8.077, 17.838], [0.212, 4.081, 21.082], [7.212, 2.604, 22.465], [0.755, 6.897, 15.267], [3.929, 8.347, 17.828], [8.962, 6.564, 22.85], [3.863, 6.614, 18.854], [1.946, 0.926, 15.506], [5.554, 7.867, 19.347], [5.328, 2.141, 13.634], [2.005, 5.715, 19.239], [1.966, 3.757, 22.89], [7.216, 1.352, 20.879], [5.233, 5.872, 15.529], [3.72, 6.607, 20.884], [0.205, 1.355, 20.884], [9.0, 5.179, 15.316], [5.465, 5.196, 21.367], [0.21, 9.327, 21.085], [7.215, 6.605, 20.888], [4.569, 4.021, 15.784], [3.711, 9.326, 21.078], [8.96, 3.756, 22.898], [8.456, 4.285, 17.202], [2.014, 4.135, 17.058], [3.714, 7.858, 22.471], [2.335, 7.685, 16.212], [0.212, 7.86, 22.478], [8.962, 5.197, 21.374], [9.028, 8.032, 19.15], [5.464, 1.313, 22.831], [7.212, 7.857, 22.475], [3.711, 1.352, 20.879], [9.369, 0.088, 19.138], [7.214, 9.324, 21.08], [5.464, 6.562, 22.844], [9.739, 9.29, 17.671], [0.211, 2.609, 22.469], [7.322, 2.929, 15.851], [5.463, 10.44, 21.362], [0.214, 6.607, 20.893], [8.96, 9.008, 22.903], [1.961, 10.444, 21.367], [5.46, 3.755, 22.891], [7.328, 7.057, 18.68], [5.391, 5.237, 19.173], [4.162, 7.539, 15.135], [8.761, 5.452, 19.029], [1.96, 1.317, 22.835], [8.961, 10.444, 21.368], [0.292, 1.512, 18.765], [1.965, 5.197, 21.368], [1.948, 0.293, 19.243], [8.958, 1.314, 22.842], [4.718, 2.988, 18.689], [3.275, 5.879, 16.972], [9.246, 2.036, 14.214], [5.028, 10.273, 18.984], [9.206, 7.27, 16.885], [6.85, 9.878, 16.608], [8.786, 1.529, 16.082], [8.852, 7.699, 14.327], [10.285, 3.243, 10.432], [4.374, 9.542, 15.054], [5.958, 0.041, 15.816], [9.272, 8.646, 13.39], [0.818, 9.594, 11.664], [9.487, 2.644, 17.605], [5.164, 8.951, 18.422], [1.646, 2.927, 15.603], [5.697, 3.898, 18.698], [8.702, 3.948, 13.738], [0.657, 0.183, 14.22], [8.196, 10.17, 16.565]]}, "structure_after_r2SCAN": {"cell_angstrom": [10.5, 10.5, 28.0], "elements": "O Si O Si O O Si Si O Si O Si O O O O Si O O O O Si Si O O O Si O O O O O Si O O O O Si O O O O Si O O Si Si Si O O O Si O O Si O O O O O O Si Si O O O O O Si Si Si Si O O O O O Hf O Hf O Hf O O O O Hf O O O Hf O O O Hf Hf O O O O O Hf O O O Hf O O O O O Hf Hf Hf Hf Hf Hf O O Hf O O O O Hf Hf O Hf O O Hf O Hf O O O O Hf Hf Hf O O O O O O O B Mg O O Mg O B Mg O B O B Mg O O", "tags": "110001111000001110101000011001101010100010010100000011001001111111111100121211121111221212211211111221221222122112122122212212122222111122121211111111111111111111", "positions_angstrom": [[0.187, 0.467, 16.856], [6.942, 2.739, 10.926], [5.775, 4.204, 5.358], [0.482, 7.724, 6.002], [7.397, 4.171, 7.368], [2.954, 3.626, 9.726], [5.413, 0.323, 10.402], [4.14, 1.277, 12.748], [6.752, 3.944, 11.979], [7.151, 4.893, 5.921], [1.87, 5.605, 8.237], [2.647, 4.184, 8.247], [4.549, 8.046, 6.259], [10.038, 4.964, 7.233], [7.324, 2.99, 9.406], [5.88, 6.091, 10.911], [5.843, 7.11, 9.692], [0.224, 9.252, 5.457], [7.358, 7.764, 9.651], [6.677, 8.81, 7.372], [5.584, 1.918, 10.729], [1.114, 0.074, 5.91], [10.056, 5.0, 5.602], [2.691, 8.866, 8.163], [0.391, 0.531, 7.278], [1.559, 4.585, 11.672], [2.893, 3.736, 11.335], [0.072, 7.45, 7.577], [1.223, 1.496, 5.129], [10.36, 5.804, 9.822], [10.471, 1.019, 11.975], [8.544, 4.627, 5.097], [3.378, 9.167, 9.597], [0.797, 4.043, 5.121], [3.055, 2.221, 11.956], [3.434, 2.932, 5.413], [6.782, 10.256, 9.686], [5.918, 7.465, 6.89], [4.088, 4.281, 7.512], [10.306, 6.548, 5.119], [5.843, 5.695, 13.64], [8.363, 1.619, 7.463], [0.286, 5.98, 8.258], [9.511, 4.905, 12.297], [2.669, 10.062, 5.963], [9.467, 6.753, 15.241], [9.507, 0.617, 8.085], [7.537, 9.067, 8.718], [5.611, 6.534, 8.183], [2.092, 7.518, 5.95], [8.942, 9.605, 8.19], [4.738, 3.371, 6.316], [8.228, 1.956, 11.519], [9.866, 0.916, 9.602], [7.131, 2.637, 7.853], [1.788, 3.089, 7.375], [10.014, 8.456, 12.288], [5.706, 2.26, 7.086], [6.842, 6.506, 5.954], [3.336, 0.554, 13.966], [4.866, 0.0, 11.946], [9.705, 1.895, 10.832], [5.611, 5.118, 12.155], [4.169, 0.1, 9.414], [4.119, 4.562, 11.985], [2.324, 9.182, 10.75], [4.65, 8.167, 9.948], [8.661, 10.023, 13.476], [9.758, 0.719, 13.455], [0.016, 4.761, 11.102], [1.808, 2.898, 5.737], [3.081, 8.616, 6.597], [6.49, 6.101, 16.845], [1.751, 8.998, 22.789], [1.772, 2.762, 18.382], [5.251, 8.996, 22.785], [6.234, 8.897, 17.416], [-0.104, 6.513, 18.625], [2.439, 9.572, 15.812], [3.502, 2.598, 22.352], [3.609, 1.445, 16.59], [3.464, 1.302, 18.606], [0.067, 4.997, 17.279], [6.746, 3.682, 18.146], [3.504, 4.068, 20.961], [7.003, 4.066, 20.97], [5.321, 2.258, 15.517], [1.76, 6.555, 22.734], [0.835, 8.081, 17.742], [0.001, 4.071, 20.973], [7.001, 2.594, 22.356], [0.603, 6.926, 15.176], [3.725, 8.345, 17.75], [8.751, 6.554, 22.741], [3.668, 6.607, 18.753], [1.809, 0.946, 15.425], [5.349, 7.867, 19.26], [5.258, 2.141, 13.569], [1.81, 5.697, 19.123], [1.755, 3.746, 22.781], [7.005, 1.341, 20.77], [5.063, 5.889, 15.45], [3.51, 6.596, 20.775], [-0.006, 1.345, 20.775], [8.843, 5.221, 15.202], [5.254, 5.185, 21.258], [-0.001, 9.316, 20.976], [7.004, 6.594, 20.779], [4.441, 4.023, 15.688], [3.5, 9.316, 20.969], [8.749, 3.745, 22.789], [8.299, 4.301, 17.082], [1.828, 4.152, 16.979], [3.503, 7.847, 22.362], [2.182, 7.718, 16.124], [0.001, 7.849, 22.369], [8.751, 5.186, 21.265], [8.831, 8.041, 19.033], [5.253, 1.302, 22.721], [7.002, 7.846, 22.366], [3.5, 1.341, 20.77], [9.19, 0.086, 19.034], [7.004, 9.313, 20.971], [5.253, 6.552, 22.735], [9.56, 9.295, 17.566], [-0.0, 2.598, 22.359], [7.216, 2.921, 15.727], [5.252, 10.43, 21.252], [0.003, 6.597, 20.784], [8.749, 8.997, 22.793], [1.75, 10.433, 21.258], [5.249, 3.744, 22.782], [7.127, 7.063, 18.598], [5.203, 5.238, 19.068], [3.993, 7.555, 15.034], [8.567, 5.463, 18.915], [1.75, 1.306, 22.726], [8.75, 10.434, 21.259], [0.111, 1.516, 18.67], [1.754, 5.187, 21.259], [1.752, 0.283, 19.131], [8.748, 1.303, 22.732], [4.569, 2.968, 18.647], [3.108, 5.88, 16.866], [9.237, 2.049, 14.18], [4.823, 10.266, 18.898], [9.038, 7.301, 16.759], [6.665, 9.889, 16.53], [8.677, 1.523, 16.01], [8.742, 7.755, 14.2], [10.294, 3.288, 10.379], [4.234, 9.538, 14.929], [5.778, 0.055, 15.738], [9.171, 8.698, 13.264], [0.793, 9.635, 11.616], [9.314, 2.666, 17.543], [4.967, 8.95, 18.335], [1.475, 2.946, 15.535], [5.525, 3.904, 18.591], [8.638, 3.932, 13.658], [0.587, 0.118, 14.129], [8.008, 10.182, 16.492]]}, "run_times": ["melt and quench of 2 cells with the learned potential PET-MAD, 64 runs (162 atoms): 2,674 to 4,575 s each on 4 vCPUs (AMD EPYC, Intel Xeon).", "r²SCAN relaxation, 128 runs (162 atoms): 99 to 1,332 s each on 16 vCPUs (AMD EPYC, Intel Xeon).", "HSE06 single point, 4 runs (162 atoms): 365 to 832 s each on 16 vCPUs (AMD EPYC, Intel Xeon)."]}